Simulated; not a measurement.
{"film": "amorphous In–Ga–Zn oxide (In:Ga:Zn = 1:1:2)", "defect": "one H in an oxygen vacancy", "series": "Single H atoms in oxygen vacancies in amorphous In–Ga–Zn oxide (In:Ga:Zn = 1:1:2), from site to site", "method": "Plane-wave PAW DFT in our DFT code, at the one k-point (¼, ¼, ¼) and at the film's own fixed lattice. r²SCAN found the structures, with the middle of a smooth cutoff at 330 eV in the searches and then at 540 eV. HSE06, DD-PBE0 and HISS are single points at those structures, at 510 eV. DD-PBE0 has 1/ε∞ = 0.28 of exact exchange, by the film's calculated ε∞, and HISS is a double range-separated hybrid. An even number of electrons was relaxed without spin, and then tested for a lower magnetic state in r²SCAN, but in the hybrids only at saddles with a narrow gap. \"HSE06, relaxed\" is no single point, but has each structure converged again in HSE06. At each charge DFT relaxed starting structures about the site, and for a full shell that stayed there a learned potential proposed more. The lowest form at the site was taken, which needn't be the lowest in the cell. Where hops were searched, it then settled, step by step, into any lower minimum that it reaches with its electrons kept, either over less than 0.2 eV or, if that minimum is no hop away, by a way no higher than its lowest hop. Values are for the settled form unless they say otherwise. Only forms with the H on metal were searched, and a hydroxyl beside trapped electrons may lie lower. Further electrons count as the defect's if a metal within 4.2 Å of the H has a good share of them, so their trap may be a new bond beside it. Some starts at −1 moved metals or an O by 1 to 3 Å to make room for one, and how fast such a form arises is unknown. The learned potential followed up only the first round of those starts, and only where that gave a new or lower form. A formation energy has the Fermi level at the conduction edge, counts O from ½O₂ and H from ½H₂ at rest, and has Kumagai and Oba's correction for a charge's images. A level (q/q′) is the Fermi level at which those charges tie. Levels are counted from the same method's conduction edge in the perfect cell, with its atoms at rest, so a negative one is in the gap and a positive one in the band. That edge is at Γ, from a 2×2×2 mesh. Electrons that spread over more than a quarter of the atoms are the band's, and give no value. Atoms' shares and charges, lengths and harmonic wavenumbers are r²SCAN's. A free energy adds the ideal gas and three modes for each atom that comes or goes, and no other change in the film's vibrations or edges. To see whether the glass itself had relaxed, each full shell's form was undone, with any missing O put back in the best of up to 25 holes. A form one hop away wasn't, and may include such a gain. It's the end of one of the lowest few hops, and others may end lower. In, Ga and Zn count as bonded to O within 2.65, 2.35 and 2.5 Å, and to H within 2.45, 2.2 and 2.25. A bond to O is broken or made if it passes that by 0.15 Å on both sides. Coordinates are in Å from the O, the vacant site, the H or the middle of two H.", "film's_making": "The film is modelled by 8 cubic, periodic and stoichiometric cells of 162 atoms, with no surface and no hydrogen of their own. A learned potential cooled each from a melt, at 30 K/ps from 1,900 to 700 K, at no pressure. Most compositions were cooled more slowly, but those like this one then tend to crystallise. r²SCAN relaxed the cells to zero pressure, though a cube keeps a shear stress of about 1 GPa, and aged them: it put a vacancy (neutral, and +2) or a proton at each O, or a hydride beside each metal atom, relaxed, undid that and relaxed again, and kept any form that was over 0.04 eV lower with no O–O or metal–metal bond. A wider search can still find lower ones. A sputtered or ALD film isn't made so, and its structure may differ.", "known_errors": "At 34 sites r²SCAN's search was repeated with twice the effort and another seed. Of their 60 forms, 49 kept their energy within 0.05 eV. Seven came out lower, by up to 0.4 eV (about 30% of r²SCAN's gap), and four higher, by up to 0.75. Forms in five compositions were relaxed again in cells eight times as large, in r²SCAN at the lower cutoff and with no new search. Some bare vacancies then gave their electrons to the band, and fell by 0.4 to 1.5 eV (30% of r²SCAN's gap or more), so the small cell can hold forms that a film wouldn't. They were all three neutral ones whose filled level lay within 0.3 eV of the conduction edge, three of 13 from there to 0.7, and seven of nine at +1 within 0.6, but none of 13 deeper forms. With electrons kept at the defect, 39 levels moved by 0.05 eV (root mean square; 4% of that gap), and 81 formation energies by 0.06, but 20 others, in which more than five atoms move over 0.5 Å, by 0.18 (15%). At the same structures, 16 r²SCAN levels differed in VASP by 0.04 eV, and 40 formation energies by 0.07 (root mean squares; 3 and 5% of the gap). From each method's conduction edge, 29 levels lay on average 0.57 eV higher in r²SCAN than in the RPA with G₀W₀'s edge, and 0.40 higher in HSE06 (19 and 14% of G₀W₀'s gap). DD-PBE0's and HISS's differed from the RPA's by 2 and 5% of it (root mean squares), though their gaps are 17% wider. Those tests were made before starts that rearrange the film were added at −1. With about twice the starts, that form's energy then stayed within 0.05 eV at 11 of 16 sites, fell at two, by up to 0.7 eV (about half of r²SCAN's gap), and rose at three, by up to 0.5. In cells eight times as large, 20 forms with two electrons trapped beside one H were relaxed again too. Five of the nine whose filled level lay over r²SCAN's conduction edge or within 0.3 eV of it gave them to the band, but none of 11 deeper ones. With their electrons kept, their levels moved by 0.05 eV (root mean square; 3% of r²SCAN's gap). ", "lab_check": "We found no measured thermodynamic level or formation energy of this defect in an amorphous film, so those and their trends with composition are unchecked. In crystalline ZnO, r²SCAN makes H on an O site a shallow donor, as is observed. Five of hydrogen's harmonic wavenumbers in crystalline ZnO and In₂O₃ were 5.3% from measured ones in r²SCAN (root mean square, with the stretches' anharmonicity taken out), which just misses our bar of 5%. This defect's two were 8% low and 5% high. HSE06's gap of amorphous InGaZnO₄ is 21% under measured ones, and DD-PBE0's and HISS's are 8 to 9% over.", "cell": {"atoms": "In18 Ga18 Zn36 O90", "side_Å": 12.81, "film's_density_g/cm³": 5.67}, "site": "cell 1, site 81 (GaZn2), an O that was chosen at random, apart from its cell's others, but its defect then led to a lower form of the cell, in which it needn't be a typical one", "that_O_in_the_perfect_film": {"its_metals_(and_how_many_O_each_has)": "Ga at 1.83 Å (4 O), Zn at 1.89 Å (4 O), Zn at 1.89 Å (5 O)", "Bader_charge_e": -1.29, "electron's_potential_energy_over_the_mean_at_O_eV": 0.6, "atoms_within_3.5_Å_xyz": "O 0.00 0.00 0.00; Ga 1.12 -0.94 1.10; Zn -1.83 -0.37 -0.31; Zn 0.97 0.25 -1.61; O 0.41 -0.37 2.72; O -0.07 2.50 -1.35; O 2.83 -0.27 0.66; O 1.74 -1.87 -1.60; Zn -0.17 2.97 0.50; O -2.07 -2.33 -0.06; O -2.64 -0.13 1.66; O 0.96 -2.81 1.26; O 0.15 -0.17 -3.27; Ga -1.39 -0.60 2.93; O -2.82 0.00 -1.94; O 2.63 1.25 -1.86"}, "cell's_gap_eV": {"r²SCAN": 1.33, "HSE06": 2.48, "DD-PBE0": 3.47, "HISS": 3.39, "HSE06, relaxed": 2.54}, "calculated_static_permittivity_in_the_correction": 11.5, "charges": [{"charge": "+1", "starting_structures": "26", "hydrogen_is": "H on metal", "hydrogen": [{"nearest_O_Å": 2.686, "its_metals": "Zn at 1.66 Å (3 O), Zn at 1.67 Å (3 O)", "Bader_charge_e": -0.41}], "from_the_chosen_site_Å": 0.19, "film's_change": {"furthest_move": "Ga by 0.79 Å", "move_over_0.5_Å": "1 Ga", "bonds_made": "1 Ga–O"}, "atoms_within_3.5_Å_xyz": "H 0.00 0.00 0.00; Zn -1.59 -0.38 -0.24; Zn 1.05 0.11 -1.30; O 0.55 -0.24 2.62; O 0.03 2.47 -1.17; Ga 1.77 -1.28 1.75; O -2.43 -0.12 1.69; O 1.86 -1.83 -1.43; O -1.89 -2.32 0.02; O 0.29 -0.16 -3.05; O 3.01 -0.26 0.82; Zn -0.02 3.09 0.64; O -2.66 0.00 -1.82; Ga -1.20 -0.60 2.97; O 2.70 1.18 -1.67; O 1.04 -2.92 1.39", "H's_wavenumbers_cm⁻¹": [1538, 1093, 581], "formation_energy_eV": {"r²SCAN": 2.39, "HSE06": 2.46, "DD-PBE0": 2.89, "HISS": 3.0, "HSE06, relaxed": 2.49}, "of_which_the_images'_correction_in_r²SCAN_eV": 0.12, "to_add_for_a_free_energy_eV": {"for its H, against 0.05 bar of H₂": {"250 °C": 0.43}, "note": "Those two gases can't be in equilibrium together. In H₂, water sets a far lower potential for O, which wasn't calculated."}}, {"charge": "0", "starting_structures": "10, of which 9 gave electrons to the conduction band", "hydrogen_is": "H on metal", "hydrogen": [{"nearest_O_Å": 2.655, "its_metals": "Zn at 1.65 Å (3 O), Zn at 1.67 Å (4 O)", "Bader_charge_e": -0.43}], "trapped_electrons": {"of_the_highest_filled_level": "In with 3 O has 24% (and gains 0.53 e), Zn with 3 O has 17% (and gains 0.25 e)", "closest_of_those_metals": "In–Zn at 2.69 Å, against 3.66 in the perfect film"}, "from_the_chosen_site_Å": 0.25, "film's_change": {"furthest_move": "O by 1.44 Å", "move_over_0.5_Å": "2 O, 1 In, 2 Zn and 1 Ga", "bonds_broken": "3 In–O and 5 Zn–O", "bonds_made": "1 Ga–O and 4 Zn–O"}, "trapped_electrons'_Kohn–Sham_level_eV": {"r²SCAN": -0.65, "HSE06": -1.38, "DD-PBE0": -2.31, "HISS": -2.04, "HSE06, relaxed": -1.3}, "formation_energy_eV": {"r²SCAN": 5.05, "HSE06": 5.03, "DD-PBE0": 5.08, "HISS": 5.38, "HSE06, relaxed": 5.01}}, {"charge": "−1", "starting_structures": "113, of which 71 gave electrons to the conduction band, 2 trapped their charge elsewhere in the film and 3 went to another place or bonding", "hydrogen_is": "H on metal", "hydrogen": [{"nearest_O_Å": 2.779, "its_metals": "Zn at 1.64 Å (3 O), Zn at 1.68 Å (4 O)", "Bader_charge_e": -0.44}], "trapped_electrons": {"of_the_highest_filled_level": "In with 3 O has 22% (and gains 0.80 e), Zn with 3 O has 18% (and gains 0.42 e)", "closest_of_those_metals": "In–Zn at 2.47 Å, against 3.66 in the perfect film"}, "from_the_chosen_site_Å": 0.28, "film's_change": {"furthest_move": "In by 1.57 Å", "move_over_0.5_Å": "1 In, 2 O, 3 Zn and 1 Ga", "bonds_broken": "3 In–O and 6 Zn–O", "bonds_made": "1 Ga–O and 3 Zn–O"}, "atoms_within_3.5_Å_xyz": "H 0.00 0.00 0.00; Zn -1.60 -0.36 -0.11; Zn 1.04 0.36 -1.26; O 0.44 -0.38 2.72; O 0.18 2.55 -1.18; O 1.85 -1.76 -1.36; Ga 1.79 -1.32 1.92; O -1.90 -2.28 0.15; In 0.36 1.71 2.46; O 0.33 -0.01 -3.02; O -2.42 -0.06 1.85; O 2.93 -0.27 0.94; O -2.63 0.05 -1.70; Zn 0.06 3.30 0.59; O 2.79 1.34 -1.51; O 1.05 -2.94 1.50", "H's_wavenumbers_cm⁻¹": [1619, 1036, 571], "trapped_electrons'_Kohn–Sham_level_eV": {"r²SCAN": -0.25, "HSE06": -0.9, "DD-PBE0": -1.78, "HISS": -1.42, "HSE06, relaxed": -0.95}, "formation_energy_eV": {"r²SCAN": 4.99, "HSE06": 4.65, "DD-PBE0": 4.29, "HISS": 4.63, "HSE06, relaxed": 4.6}, "of_which_the_images'_correction_in_r²SCAN_eV": 0.06, "to_add_for_a_free_energy_eV": {"note": "Those two gases can't be in equilibrium together. In H₂, water sets a far lower potential for O, which wasn't calculated."}}], "level_(+1/−1)_from_the_conduction_edge_eV": {"r²SCAN": 1.3, "HSE06": 1.1, "DD-PBE0": 0.7, "HISS": 0.81, "HSE06, relaxed": 1.06}, "stable_charge_at_the_conduction_edge,_before_any_hop": {"r²SCAN": "+1", "HSE06": "+1", "DD-PBE0": "+1", "HISS": "+1", "HSE06, relaxed": "+1"}, "those_methods_agree_on_it": true, "formation_energy_of_this_site's_vacancy_with_no_H,_before_any_settling_elsewhere,_by_charge_eV": {"+2": {"r²SCAN": 2.77, "HSE06": 3.01, "DD-PBE0": 3.88, "HISS": 3.97, "HSE06, relaxed": 3.06}, "0": {"r²SCAN": 3.62, "HSE06": 3.5, "DD-PBE0": 3.58, "HISS": 3.98, "HSE06, relaxed": 3.49}}, "energy_of_filling_it_from_H₂,_for_each_H,_with_electrons_at_the_conduction_edge_eV": {"from charge 0 to +1": {"r²SCAN": -1.22, "HSE06": -1.04, "DD-PBE0": -0.69, "HISS": -0.98, "HSE06, relaxed": -1.01}, "from charge +2 to +1": {"r²SCAN": -0.37, "HSE06": -0.55, "DD-PBE0": -0.99, "HISS": -0.97, "HSE06, relaxed": -0.57}}, "notes": ["Adding this defect and undoing it lowered the cell by 0.47 eV in r²SCAN, so the search began again from the lower cell, in which the chosen O may have moved, and all values are counted from that.", "At charge −1, in r²SCAN, the highest filled level lies over the conduction edge or within 0.3 eV of it, so in a larger cell the band may take its electrons."], "note_on_the_runs": "A run of rough relaxations has up to four, with the time of all and the steps of the longest.", "run_times": ["rough r²SCAN relaxations of a search, in our DFT code, 33 runs (162 atoms): 47 to 1,012 s each on 8 vCPUs (AMD EPYC, Intel Xeon).", "relaxations with a learned potential, and not DFT, 4 runs (162 atoms): 5 to 8 s each on one shared H100.", "rough r²SCAN relaxations of a search, in our DFT code, 82 runs (162 atoms): 130 to 5,038 s each on 4 vCPUs (AMD EPYC, AMD EPYC 9755, Intel Xeon).", "r²SCAN relaxation and single point, in our DFT code, 5 runs (162 atoms): 151 to 619 s each on 8 vCPUs (AMD EPYC, AMD EPYC 9755).", "single points in HSE06, DD-PBE0, HISS, with the search for lower states, in our DFT code, 3 runs (162 atoms): 39 to 138 s each on one H100.", "HSE06 relaxation and single point, in our DFT code, 3 runs (162 atoms): 22 to 62 s each on one H100.", "single points in HSE06, DD-PBE0, HISS, with the search for lower states, in our DFT code, 2 runs (162 atoms): 38 to 46 s each on one H200.", "HSE06 relaxation and single point, in our DFT code, 2 runs (162 atoms): 21 to 25 s each on one H200.", "r²SCAN force constants by finite differences, in our DFT code, 3 runs (162 atoms): 220 to 332 s each on 8 vCPUs (AMD EPYC, AMD EPYC 9755).", "the molecule O₂ in each method, in our DFT code (2 atoms): 54 s on one H200.", "the molecule H₂ in each method, in our DFT code (2 atoms): 43 s on one H200.", "rough r²SCAN relaxations of a search, in our DFT code (162 atoms): 8 s on one H200.", "single points in r²SCAN, HSE06, DD-PBE0, HISS, with the search for lower states, in our DFT code (162 atoms): 112 s on one H200.", "single points in HSE06, with the search for lower states, in our DFT code (162 atoms): 52 s on one H200.", "r²SCAN relaxation and single point, in our DFT code (162 atoms): 14 s on one H200."]}